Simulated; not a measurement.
{"formula": "Sc6Co5Rh", "space_group": "Cmmm", "property": "magnetic moments under pressure", "method": {"name": "r²SCAN, from cells of slightly less and more volume with the shape and atoms relaxed, at 0 K", "program": "dft", "known_error": "In our tests of r²SCAN on three strongly magnetic metals, the net moment's fall with pressure was within 12% of the measured one in two of them, but three times too small in YFe₂, and in 29 crystals whose d ln m/d ln V was 1 or more, another meta-GGA found no magnetic order in half, and typically differed by a factor of two in the rest."}, "notes": ["The remaining notes are on the crystal's structure and ground state.", "r²SCAN puts the magnetic metals Cr, Fe and Co too low in energy beside many of their compounds, so one that has been made can seem unstable, most of all where that element is among its competing phases.", "r²SCAN can give a metal moments that are too large, or that the real one lacks, and can choose the wrong order."], "caution": "The crystal's structure or ground state is in some doubt; see the notes after the results.", "structure": {"cell": {"a": 4.483, "b": 13.445, "c": 6.249}, "sites": [["Sc", "4k", 0, 0, 0.2466], ["Sc", "8n", 0, 0.3322, 0.2485], ["Co", "2b", 0.5, 0, 0], ["Co", "4i", 0, 0.1661, 0], ["Co", "4j", 0, 0.1666, 0.5], ["Rh", "2c", 0.5, 0, 0.5]], "relaxed_in": "r²SCAN", "starting_structure": "a calculated one from the Alexandria database"}, "values": {"log_moment_slope_with_log_volume": 1.92, "hydrostatic_bulk_modulus_GPa": 106}, "ground_state": {"method": "r²SCAN", "program": "dft", "energy_above_hull_meV_per_atom": 4, "magnetic_order": "ferrimagnetic", "kind_of_order_is_decided_in_this_method": false}, "notes_on_the_results": {"notes": ["With 2% less and more volume (steps of 0.02 in ln V), and the shape and atoms relaxed, in the same magnetic order, the pressure changes by +2.22 and −2.04 GPa, which is a bulk modulus of 106 GPa. Each 1% of volume changes a by 0.33%, b by 0.33% and c by 0.34%.", "The integral of the spin density's size, which is 0.74 μB per atom, changes by −3.92% when squeezed and by +3.77% when stretched, so d ln m/d ln V is 1.92. The net moment changes by −0.008 and +0.005 μB per formula unit.", "The remaining notes are on the crystal's structure and ground state.", "The magnetic order is undecided, since the lowest states are too close to rank with confidence."]}, "run_times": {"this_property": ["r²SCAN relaxation in a fixed cell, 6 runs (12 atoms, 480 k-points, spin-polarised): from 29 s (2 steps) to 69 s (3 steps) on 16 vCPUs, summing to 4.0 min."]}}